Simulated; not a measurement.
{"material": "amorphous SiO₂/largely crystalline HfO₂ with an oxide layer of 50% Ag and 50% Ge", "family": "dipole layers between amorphous silica and largely crystalline hafnia", "design": {"dopant": "Ag", "codopant": "Ge", "share": 50}, "added_cations_1e14_per_cm2": {"Ag": 3.63, "Ge": 3.63}, "method": "Learned potentials made this structure. NEP89 quenched the two films, and PET-MAD relaxed them, and then, with every mass set to 25 u, melted the middle of the stack at 5000 K, held it at 3200 K for 4.5 ps, cooled it to 1400 K in 9 ps and then to 100 K, and relaxed it. r²SCAN at 500 eV (PAW, Γ point, dipole correction) then relaxed it for up to 12 steps, towards 0.12 eV/Å. Atoms tagged 0 stayed where the potentials put them, and those tagged 2 moved as one body. The undoped stacks' and crystalline oxides' values were calculated beforehand in the DFT code, with the same PAW files. A threshold shift is the vacuum step of a blank, which is the same stack with a layer of HfO₂, less this stack's.", "check_against_measurements": "This method missed its check: for six elements, differences between mean shifts were 0.32 V off, where 0.25 was allowed and predicting no change gives 0.44. That supports a large change's direction, and not its size. The other quantities are unchecked. No measured shift was compared for Ag. No measured shift was compared for Ge.", "limits": "There is no silicon channel, gate metal or fixed charge, and the layer was put at the interface by hand. The potentials have no explicit long-range electrostatics. PET-MAD's energies favour large dipoles more than r²SCAN's do, so it probably exaggerates differences between layers. The slab's free faces can set its gap. The melt's height is fixed by an assumed volume for each oxide, which the added thickness mostly repeats.", "note": "This is one small glass. Its step scatters from glass to glass by 0.6 to 1.2 V, depending on the layer, so only the mean of many is a prediction. A state's shares are as the DFT code divides it among the atoms, and another division would give other shares.", "zero_of_the_shifts": "The blank only adds HfO₂ to HfO₂, which should shift nothing, yet its vacuum step lies 0.26 ± 0.05 V from that of the stack with no layer, for an unknown cause. So the zero of these shifts is unsure by about that much, and those from the blank were mostly more negative than the measured ones.", "threshold_shift_of_all_cells_V": {"mean": -0.768, "standard_error": 0.079, "cells": 123, "mean_from_the_stack_with_no_layer": -0.512}, "r2SCAN": {"vacuum_step_hafnia_less_silica_eV": -0.081, "slab_gap_eV": 2.798, "highest_filled_state_shares": {"O": 0.42, "Si": 0.0, "Hf": 0.03, "Ge": 0.01, "Ag": 0.55}, "lowest_empty_state_shares": {"O": 0.51, "Si": 0.03, "Hf": 0.04, "Ge": 0.05, "Ag": 0.36}, "threshold_shift_V": -0.667, "largest_force_left_eV_per_angstrom": 0.073, "dopants": {"Ag": {"effective_coordination_number": 2.27, "oxygen_bond_angstrom": 2.198, "share_of_its_oxygens_on_Si": 0.12, "share_of_its_oxygens_on_Hf": 0.5}, "Ge": {"effective_coordination_number": 4.1, "oxygen_bond_angstrom": 1.769, "share_of_its_oxygens_on_Si": 0.0, "share_of_its_oxygens_on_Hf": 0.71}}, "Si_O_Si_bridges": 48, "oxygens_on_one_Si": 0, "O_O_bonds": 0}, "structure_from_the_learned_potentials": {"cell_angstrom": [10.5, 10.5, 29.0], "elements": "O Si Si O Si Si O O O O O O O O Si Si O Si O O Si O Si O O O O O O O O O Si Si Si Si O Si O O O O O O O O O Si Si Si O O Si O Si Si Si O O Si O Si O O O O O O O O Si O O O O Hf O Hf Hf O O Hf O O Hf O O O O O O O O O Hf O O O O Hf Hf O Hf Hf Hf O O Hf O Hf O O Hf Hf Hf O Hf O Hf Hf O Hf O O O O O O O O O O O O Hf O O Hf O O Hf Hf O O Ge Ag Ag Ge O Ge O Ag O O O Ag O O Ge O O O", "tags": "001111010100100111101010100001111000001110011111100001000101111000001001212112212111211222221112121212211222212222211212111111122121111222211212111111111111111111", "positions_angstrom": [[3.792, 8.636, 7.756], [7.759, 6.128, 6.023], [9.79, 1.109, 9.497], [5.445, 9.441, 12.302], [0.042, 8.675, 9.008], [2.067, 9.446, 11.111], [2.529, 9.743, 5.827], [4.046, 5.241, 9.954], [0.84, 8.974, 7.63], [9.644, 7.346, 9.09], [9.82, 1.981, 8.158], [0.315, 0.647, 6.138], [1.085, 8.526, 10.237], [5.934, 2.507, 5.732], [5.158, 8.145, 8.497], [5.811, 0.466, 11.922], [8.071, 3.429, 11.933], [3.185, 1.161, 9.176], [4.586, 1.498, 12.292], [5.305, 6.587, 8.115], [0.771, 1.355, 12.026], [7.894, 6.068, 7.634], [4.791, 5.282, 11.4], [7.062, 10.428, 5.687], [6.514, 3.05, 9.778], [6.581, 5.103, 5.575], [7.075, 1.338, 7.885], [5.059, 8.904, 5.449], [7.426, 7.683, 5.614], [5.032, 8.266, 10.081], [3.048, 8.513, 11.934], [6.075, 0.52, 10.329], [7.434, 4.128, 10.603], [0.003, 4.905, 6.162], [1.467, 10.311, 6.912], [2.9, 5.617, 5.956], [6.392, 8.9, 7.755], [5.436, 4.038, 6.04], [4.04, 4.048, 12.186], [4.676, 6.696, 12.187], [8.547, 1.421, 10.463], [0.161, 3.307, 6.008], [8.515, 2.015, 5.836], [6.373, 5.186, 11.158], [1.117, 10.255, 12.191], [0.579, 1.53, 10.412], [3.167, 2.465, 10.179], [8.403, 1.856, 12.023], [6.098, 1.61, 9.127], [7.073, 1.446, 6.266], [10.377, 5.223, 7.761], [4.625, 1.343, 8.464], [3.629, 8.592, 6.12], [8.63, 4.881, 9.796], [6.535, 8.962, 6.116], [9.963, 1.967, 6.538], [4.356, 5.309, 8.38], [2.026, 2.258, 12.514], [9.2, 5.596, 5.441], [3.464, 2.574, 11.779], [2.994, 10.422, 10.22], [4.612, 8.224, 11.642], [9.673, 10.019, 9.247], [1.372, 5.433, 5.488], [4.016, 4.548, 5.369], [2.956, 5.472, 7.581], [5.168, 4.098, 7.655], [2.117, 0.875, 7.985], [9.846, 1.632, 12.756], [3.246, 7.139, 5.548], [9.157, 5.873, 8.614], [7.174, 1.009, 12.659], [4.329, 7.492, 23.631], [6.339, 9.516, 14.724], [0.832, 10.306, 23.586], [5.929, 0.413, 19.558], [3.981, 1.194, 19.191], [0.831, 3.686, 22.096], [4.332, 8.938, 22.109], [0.849, 3.804, 20.032], [6.083, 5.101, 21.615], [2.512, 5.244, 19.485], [3.348, 6.873, 18.735], [4.38, 9.366, 20.035], [4.33, 3.686, 22.098], [0.796, 9.135, 19.985], [7.949, 1.126, 19.45], [6.083, 10.351, 21.625], [0.83, 5.052, 23.571], [7.829, 10.306, 23.586], [7.833, 5.053, 23.571], [2.581, 5.1, 21.615], [4.904, 1.477, 16.282], [8.871, 6.714, 18.584], [2.564, 10.176, 19.59], [7.828, 2.248, 23.627], [7.885, 4.021, 19.936], [7.828, 7.493, 23.63], [6.052, 2.459, 18.62], [6.08, 6.348, 23.201], [7.486, 8.067, 18.284], [4.329, 2.246, 23.629], [0.831, 8.94, 22.112], [0.883, 2.572, 18.381], [8.057, 2.525, 17.859], [2.582, 2.571, 21.814], [9.581, 7.825, 21.82], [7.831, 8.939, 22.11], [9.58, 10.352, 21.63], [6.065, 4.642, 19.281], [6.08, 7.825, 21.818], [2.58, 10.352, 21.627], [9.58, 6.347, 23.201], [9.579, 1.104, 23.21], [2.58, 6.348, 23.201], [9.032, 9.406, 15.011], [9.693, 5.176, 19.482], [0.831, 2.248, 23.626], [9.656, 10.391, 19.488], [6.08, 1.101, 23.208], [1.977, 6.95, 16.087], [5.11, 9.941, 16.085], [2.485, 9.368, 17.59], [6.149, 9.809, 17.891], [0.837, 6.244, 19.344], [7.286, 4.353, 17.231], [1.014, 1.093, 19.699], [9.58, 2.573, 21.816], [4.335, 10.304, 23.583], [6.215, 6.532, 18.597], [4.332, 5.052, 23.572], [2.402, 3.862, 17.982], [0.48, 0.186, 15.577], [2.283, 1.558, 17.128], [6.076, 5.743, 16.434], [9.581, 5.1, 21.614], [6.079, 2.572, 21.815], [7.829, 3.687, 22.097], [2.581, 7.826, 21.819], [4.273, 4.025, 19.997], [4.132, 2.639, 17.733], [2.58, 1.103, 23.209], [7.858, 9.104, 19.983], [0.831, 7.492, 23.63], [2.059, 0.073, 16.212], [9.786, 8.814, 12.653], [0.045, 7.29, 17.101], [3.102, 7.629, 17.209], [8.034, 1.331, 16.227], [7.673, 8.364, 14.669], [8.069, 7.615, 13.198], [5.393, 3.01, 14.809], [9.142, 9.374, 17.689], [4.793, 4.586, 17.521], [9.928, 1.203, 17.796], [3.4, 5.816, 14.854], [5.463, 5.154, 14.694], [3.297, 10.07, 15.149], [9.318, 0.089, 16.31], [9.766, 3.746, 17.99], [4.677, 7.862, 16.468], [7.387, 7.397, 16.178]]}, "structure_after_r2SCAN": {"cell_angstrom": [10.5, 10.5, 29.0], "elements": "O Si Si O Si Si O O O O O O O O Si Si O Si O O Si O Si O O O O O O O O O Si Si Si Si O Si O O O O O O O O O Si Si Si O O Si O Si Si Si O O Si O Si O O O O O O O O Si O O O O Hf O Hf Hf O O Hf O O Hf O O O O O O O O O Hf O O O O Hf Hf O Hf Hf Hf O O Hf O Hf O O Hf Hf Hf O Hf O Hf Hf O Hf O O O O O O O O O O O O Hf O O Hf O O Hf Hf O O Ge Ag Ag Ge O Ge O Ag O O O Ag O O Ge O O O", "tags": "001111010100100111101010100001111000001110011111100001000101111000001001212112212111211222221112121212211222212222211212111111122121111222211212111111111111111111", "positions_angstrom": [[3.792, 8.636, 7.756], [7.759, 6.128, 6.023], [9.816, 1.112, 9.504], [5.534, 9.408, 12.323], [0.058, 8.68, 9.025], [2.112, 9.456, 11.113], [2.529, 9.743, 5.827], [4.044, 5.247, 9.951], [0.84, 8.974, 7.63], [9.658, 7.347, 9.087], [9.82, 1.981, 8.158], [0.315, 0.647, 6.138], [1.124, 8.549, 10.232], [5.934, 2.507, 5.732], [5.158, 8.145, 8.497], [5.861, 0.446, 11.93], [8.064, 3.445, 11.936], [3.188, 1.166, 9.179], [4.604, 1.446, 12.255], [5.305, 6.587, 8.115], [0.823, 1.393, 12.02], [7.894, 6.068, 7.634], [4.816, 5.285, 11.384], [7.062, 10.428, 5.687], [6.509, 3.043, 9.782], [6.581, 5.103, 5.575], [7.075, 1.338, 7.885], [5.059, 8.904, 5.449], [7.426, 7.683, 5.614], [5.045, 8.268, 10.08], [3.097, 8.532, 11.942], [6.11, 0.497, 10.324], [7.441, 4.124, 10.595], [0.003, 4.905, 6.162], [1.467, 10.311, 6.912], [2.9, 5.617, 5.956], [6.392, 8.9, 7.755], [5.436, 4.038, 6.04], [4.138, 4.024, 12.173], [4.701, 6.688, 12.183], [8.584, 1.462, 10.459], [0.161, 3.307, 6.008], [8.515, 2.015, 5.836], [6.396, 5.222, 11.1], [1.215, 10.302, 12.208], [0.623, 1.514, 10.398], [3.191, 2.468, 10.178], [8.438, 1.878, 12.025], [6.101, 1.597, 9.137], [7.073, 1.446, 6.266], [10.377, 5.223, 7.761], [4.625, 1.343, 8.464], [3.629, 8.592, 6.12], [8.644, 4.864, 9.78], [6.535, 8.962, 6.116], [9.963, 1.967, 6.538], [4.356, 5.309, 8.38], [2.07, 2.304, 12.499], [9.2, 5.596, 5.441], [3.523, 2.565, 11.78], [3.032, 10.413, 10.2], [4.66, 8.222, 11.657], [9.685, 10.024, 9.248], [1.372, 5.433, 5.488], [4.016, 4.548, 5.369], [2.956, 5.472, 7.581], [5.168, 4.098, 7.655], [2.117, 0.875, 7.985], [9.897, 1.678, 12.735], [3.246, 7.139, 5.548], [9.157, 5.873, 8.614], [7.224, 1.008, 12.639], [4.671, 7.938, 23.932], [6.533, 9.885, 14.879], [1.174, 10.753, 23.887], [6.268, 0.831, 19.839], [4.315, 1.611, 19.459], [1.173, 4.133, 22.397], [4.674, 9.384, 22.41], [1.184, 4.235, 20.326], [6.425, 5.548, 21.916], [2.834, 5.68, 19.795], [3.643, 7.294, 18.986], [4.726, 9.795, 20.328], [4.672, 4.132, 22.4], [1.133, 9.575, 20.283], [8.283, 1.55, 19.736], [6.425, 10.798, 21.926], [1.172, 5.498, 23.872], [8.171, 10.752, 23.887], [8.175, 5.499, 23.872], [2.923, 5.547, 21.916], [5.226, 1.901, 16.572], [9.21, 7.119, 18.82], [2.905, 10.6, 19.895], [8.17, 2.694, 23.928], [8.221, 4.465, 20.231], [8.17, 7.939, 23.931], [6.386, 2.901, 18.908], [6.422, 6.794, 23.502], [7.822, 8.501, 18.572], [4.671, 2.692, 23.93], [1.173, 9.386, 22.413], [1.216, 3.006, 18.666], [8.389, 2.958, 18.146], [2.924, 3.018, 22.115], [9.923, 8.272, 22.121], [8.173, 9.386, 22.411], [9.922, 10.798, 21.931], [6.395, 5.076, 19.594], [6.422, 8.271, 22.12], [2.922, 10.799, 21.928], [9.922, 6.793, 23.502], [9.921, 1.551, 23.512], [2.922, 6.794, 23.502], [9.237, 9.895, 15.259], [10.027, 5.609, 19.79], [1.173, 2.695, 23.927], [9.998, 10.818, 19.772], [6.422, 1.547, 23.509], [2.267, 7.433, 16.333], [5.423, 10.357, 16.341], [2.783, 9.818, 17.877], [6.482, 10.241, 18.154], [1.162, 6.689, 19.716], [7.635, 4.768, 17.465], [1.366, 1.522, 19.968], [9.922, 3.019, 22.117], [4.677, 10.75, 23.884], [6.56, 6.952, 18.881], [4.674, 5.498, 23.873], [2.741, 4.297, 18.287], [0.783, 0.561, 15.852], [2.596, 2.021, 17.365], [6.419, 6.154, 16.733], [9.923, 5.547, 21.915], [6.421, 3.019, 22.116], [8.171, 4.134, 22.398], [2.923, 8.273, 22.12], [4.605, 4.469, 20.298], [4.46, 3.074, 18.03], [2.922, 1.549, 23.51], [8.198, 9.524, 20.275], [1.173, 7.939, 23.931], [2.366, 0.512, 16.496], [10.08, 8.941, 13.012], [0.349, 7.513, 17.356], [3.386, 8.085, 17.483], [8.354, 1.759, 16.521], [7.917, 8.797, 14.957], [8.351, 7.871, 13.597], [5.623, 3.515, 15.238], [9.469, 9.8, 17.97], [5.138, 5.023, 17.83], [10.259, 1.632, 18.082], [3.723, 6.32, 15.111], [5.762, 5.61, 14.975], [3.605, 10.519, 15.427], [9.629, 0.508, 16.599], [10.097, 4.178, 18.296], [4.958, 8.323, 16.748], [7.648, 7.875, 16.489]]}, "run_times": ["melt and quench of 2 cells with the learned potential PET-MAD, 64 runs (162 atoms): 2,078 to 6,622 s each on 4 vCPUs (AMD EPYC, Intel Xeon).", "r²SCAN relaxation, 127 runs (162 atoms): 109 to 910 s each on 16 vCPUs (AMD EPYC, Intel Xeon).", "HSE06 single point, 3 runs (162 atoms): 580 to 706 s each on 16 vCPUs (AMD EPYC)."]}